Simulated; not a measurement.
{"material": "AgNbO₃/KTa₀.₇₅Nb₀.₂₅O₃ on DyScO₃(001)", "family": "junctions of perovskite oxides", "design": {"substrate": "DyScO3", "face": "001", "first": "AgNbO3", "second": "KTa0.75Nb0.25O3"}, "junction": "AgNbO₃/KTa₀.₇₅Nb₀.₂₅O₃ on DyScO₃(001)", "structure": "perovskite", "substrate": "DyScO₃", "face": "(001)", "method": {"program": "dft", "version": "0.2.0 for most permittivities and relaxations of superlattices", "settings": "PAW at 520 eV. Each layer is relaxed in r²SCAN as a strained bulk crystal. Its band edges are those of a dielectric-dependent hybrid, which is PBE0 with its share of exact exchange set once to the inverse of the layer's electronic permittivity in r²SCAN. r²SCAN adds the shifts from a finer k-mesh and from spin–orbit coupling. The potentials at the atoms of an r²SCAN superlattice line up the two layers, whose middles are held while the interfaces relax, and the barriers are the mean of its two interfaces'."}, "check_against_measurements": {"summary": "The barrier for holes was compared with five measured junctions (Schafranek et al., 2011; Treske et al., 2015; Baniecki et al., 2017; Kim et al., 2019; Hoffmann et al., 2026), which are too few for a verdict. Two of the five are photoemission values that their authors think 0.3 and 0.4 eV too small, and two more junctions were left out since laboratories disagree. Its mean error was 0.58 eV in a value, more than the measured values' mean size of 0.34 eV, and 0.43 eV in a change between two junctions, which beats predicting no change (0.73 eV) only through one of the five. Two barriers calculated as 1.1 eV were measured as 0.16 and 0.30 eV, and one calculated as −0.54 eV as 0.15 eV. HSE06, which hadn't been chosen beforehand, did better on the same five, with 0.37 eV in a value and 0.16 eV in a change. The barrier for electrons did worse than predicting no change, with a mean error of 1.2 eV on six junctions, whose values were derived from valence offsets and gaps, or from tunnelling fits that their authors call underestimates (Kim et al., 2017 and 2019; Cho et al., 2021). Alloys and the gaps are unchecked.", "properties": {"barrier for holes": {"bar": "missed, with too few cases, an error in a change of 0.43 eV, against a bar of 0.35 and 0.73 for predicting no change, and an error in a value of 0.58 eV, against a bar of 0.17", "least_change_taken_as_resolved": "0.75 eV"}}, "failed": {"barrier for electrons": "an error in a change of 0.83 eV, against a bar of 0.13 and 0.27 for predicting no change"}}, "warnings": "An alloy is one small ordered cell, the interfaces are undoped, and the atoms don't vibrate. Whether a layer could be grown, or would relax its strain, separate or take another structure, is untested. Each bulk layer keeps a centre of inversion, so a ferroelectric is calculated unpolarised. The superlattice's free planes can polarise. In five junctions with a titanate, barring their moves in the plane changed the r²SCAN line-up by up to 0.05 eV. Relaxed in the DFT code's r²SCAN, eleven alloys' lattice constants lay from 0.1% below to 0.8% above the interpolated ones, so an alloy's strains can be out by that much. Two B cations in equal amounts are in rock-salt order, whose gap may be far from a random alloy's. The layers share an AO plane at one interface and a BO₂ plane at the other, and the barriers are the mean of the two. Those planes leave no charge even where the cations' valences differ, so any electron gas is left out.", "definitions": "The barrier for electrons is the second layer's conduction edge less the first's, and that for holes is the first's valence edge less the second's. Of the four methods, the last is the result, and the only one that the check against measurements speaks of. The substrate only sets the lattice in the plane. Strain is positive under tension, against a lattice that in an alloy is interpolated linearly between calculated ones.", "barriers_from_the_first_layer_into_the_second_eV": {"r²SCAN": {"electrons": 0.273, "holes": 0.491}, "HSE06": {"electrons": 0.299, "holes": 0.381}, "dielectric-dependent hybrid": {"electrons": 0.426, "holes": 0.738}, "that hybrid with spin–orbit coupling": {"electrons": 0.376, "holes": 0.822}}, "calculated_alignment": "straddling (type I)", "layers": [{"material": "AgNbO₃", "is_an_ordered_model_of_an_alloy": false, "strains_along_the_cell_vectors_in_the_plane_percent": [0.22, 0.22], "principal_strains_in_the_plane_percent": [0.22, 0.22], "strain_along_the_growth_percent": -0.08, "mean_bonds_A": {"Nb–O": 1.995}, "mean_B_O_B_angles_degrees": {"in the plane": 160.8, "across the plane": 160.7}, "electronic_permittivity_r2scan": 7.08, "share_of_exact_exchange": 0.141, "orbitals_of_the_edges_r2scan": {"valence": {"O 2p": 0.44, "Ag 4d": 0.555}, "conduction": {"Nb 4d": 0.999}}, "gap_eV": {"r²SCAN": 1.589, "HSE06": 2.598, "dielectric-dependent hybrid": 2.402, "that hybrid with spin–orbit coupling": 2.316}, "structure_before_relaxing_A": {"symbols": ["O", "O", "O", "O", "O", "O", "O", "O", "O", "O", "O", "O", "Nb", "Nb", "Nb", "Nb", "Ag", "Ag", "Ag", "Ag"], "cell": [[5.567, 0.0, 0.0], [0.0, 5.567, 0.0], [0.0, 0.0, 7.845835]], "positions": [[1.252575, 1.530925, -0.196145], [4.036075, 1.252575, 0.196145], [1.530925, 4.314425, -0.196145], [4.314425, 4.036075, 0.196145], [0.278352, 0.0, 1.961459], [2.505148, 2.7835, 1.961459], [1.530925, 1.252575, 4.119062], [4.314425, 1.530925, 3.726773], [1.252575, 4.036075, 4.119062], [4.036075, 4.314425, 3.726773], [-0.278352, 0.0, 5.884376], [3.061852, 2.7835, 5.884376], [0.0, 0.0, 0.0], [2.7835, 2.7835, 0.0], [0.0, 0.0, 3.922918], [2.7835, 2.7835, 3.922918], [2.7835, 0.0, 1.961459], [0.0, 2.7835, 1.961459], [2.7835, 0.0, 5.884376], [0.0, 2.7835, 5.884376]]}, "structure_after_relaxing_A": {"symbols": ["O", "O", "O", "O", "O", "O", "O", "O", "O", "O", "O", "O", "Nb", "Nb", "Nb", "Nb", "Ag", "Ag", "Ag", "Ag"], "cell": [[5.567, 0.0, 0.0], [0.0, 5.567, 0.0], [0.0, 0.153558, 7.849991]], "positions": [[1.222856, 1.711579, 7.615073], [4.006356, 1.225479, 0.234919], [1.560644, 4.495079, 7.615073], [4.344144, 4.008979, 0.234919], [0.333554, 0.038389, 1.962498], [2.449946, 2.821889, 1.962498], [1.560644, 1.302258, 4.159914], [4.344144, 1.6348, 3.690077], [1.222856, 4.085758, 4.159914], [4.006356, 4.4183, 3.690077], [5.233446, 0.115168, 5.887494], [3.117054, 2.898668, 5.887494], [0.0, -0.0, -0.0], [2.7835, 2.7835, 0.0], [0.0, 0.076779, 3.924996], [2.7835, 2.860279, 3.924996], [2.777493, 0.038389, 1.962498], [0.006007, 2.821889, 1.962498], [2.789507, 0.115168, 5.887494], [-0.006007, 2.898668, 5.887494]]}}, {"material": "KTa₀.₇₅Nb₀.₂₅O₃", "is_an_ordered_model_of_an_alloy": true, "strains_along_the_cell_vectors_in_the_plane_percent": [-1.38, -1.38], "principal_strains_in_the_plane_percent": [-1.38, -1.38], "strain_along_the_growth_percent": 0.53, "mean_bonds_A": {"Ta–O": 1.981, "Nb–O": 1.982}, "mean_B_O_B_angles_degrees": {"in the plane": 180.0, "across the plane": 180.0}, "electronic_permittivity_r2scan": 5.06, "share_of_exact_exchange": 0.197, "orbitals_of_the_edges_r2scan": {"valence": {"O 2p": 1.0}, "conduction": {"Ta 5d": 0.444, "Nb 4d": 0.551}}, "gap_eV": {"r²SCAN": 2.353, "HSE06": 3.278, "dielectric-dependent hybrid": 3.566, "that hybrid with spin–orbit coupling": 3.514}, "structure_before_relaxing_A": {"symbols": ["O", "O", "O", "O", "O", "O", "O", "O", "O", "O", "O", "O", "Ta", "Ta", "Ta", "Nb", "K", "K", "K", "K"], "cell": [[5.567, 0.0, 0.0], [0.0, 5.567, 0.0], [0.0, 0.0, 8.049924]], "positions": [[1.252575, 1.530925, -0.201254], [4.036075, 1.252575, 0.201254], [1.530925, 4.314425, -0.201254], [4.314425, 4.036075, 0.201254], [0.278342, 0.0, 2.012481], [2.505158, 2.7835, 2.012481], [1.252575, 1.530925, 4.226216], [4.036075, 1.252575, 3.823708], [1.530925, 4.314425, 4.226216], [4.314425, 4.036075, 3.823708], [-0.278342, 0.0, 6.037443], [3.061842, 2.7835, 6.037443], [0.0, 0.0, 0.0], [2.7835, 2.7835, 0.0], [0.0, 0.0, 4.024962], [2.7835, 2.7835, 4.024962], [2.7835, 0.0, 2.012481], [0.0, 2.7835, 2.012481], [2.7835, 0.0, 6.037443], [0.0, 2.7835, 6.037443]]}, "structure_after_relaxing_A": {"symbols": ["O", "O", "O", "O", "O", "O", "O", "O", "O", "O", "O", "O", "Ta", "Ta", "Ta", "Nb", "K", "K", "K", "K"], "cell": [[5.567, 0.0, 0.0], [0.0, 5.567, 0.0], [6e-06, 3.5e-05, 8.025058]], "positions": [[1.391276, 1.391493, 8.025047], [4.175544, 1.391271, 2.1e-05], [1.391462, 4.175764, 8.025036], [4.17573, 4.175542, 1.1e-05], [2.9e-05, 6e-06, 2.00729], [2.783494, 2.783504, 2.00342], [1.39155, 1.391636, 4.012544], [4.175385, 1.391565, 4.012514], [1.391621, 4.175471, 4.012544], [4.175455, 4.175399, 4.012514], [5.566977, 3e-05, 6.017767], [2.783512, 2.783532, 6.021638], [0.0, -0.0, 0.0], [2.7835, 2.7835, 0.0], [3e-06, 1.8e-05, 4.012529], [2.783503, 2.783518, 4.012529], [2.783508, 8e-06, 2.009048], [1.3e-05, 2.783519, 2.009045], [2.783498, 2.7e-05, 6.01601], [-7e-06, 2.783516, 6.016013]]}}], "superlattice": {"thicknesses_A": {"AgNbO₃": 21.6, "KTa₀.₇₅Nb₀.₂₅O₃": 26.1}, "atoms_held": [1, 3, 6, 8, 11, 14, 17, 20, 23, 26, 29, 31, 34, 36, 39, 42, 45, 48, 51, 53, 56, 59, 63, 66, 70, 73, 76, 79, 82, 85, 89, 92, 95, 98, 102, 105, 108, 111, 115, 118], "structure_before_relaxing_A": {"symbols": ["O", "O", "O", "O", "O", "O", "O", "O", "O", "O", "O", "O", "O", "O", "O", "O", "O", "O", "O", "O", "O", "O", "O", "O", "O", "O", "O", "O", "O", "O", "O", "O", "O", "Nb", "Nb", "Nb", "Nb", "Nb", "Nb", "Nb", "Nb", "Nb", "Nb", "Nb", "Ag", "Ag", "Ag", "Ag", "Ag", "Ag", "Ag", "Ag", "Ag", "Ag", "Ag", "O", "O", "O", "O", "O", "O", "O", "O", "O", "O", "O", "O", "O", "O", "O", "O", "O", "O", "O", "O", "O", "O", "O", "O", "O", "O", "O", "O", "O", "O", "O", "O", "O", "O", "O", "O", "O", "O", "O", "Ta", "Ta", "Ta", "Ta", "Ta", "Ta", "Ta", "Ta", "Ta", "Ta", "Nb", "Nb", "Nb", "K", "K", "K", "K", "K", "K", "K", "K", "K", "K", "K", "K", "K"], "cell": [[5.567, 0.0, 0.0], [0.0, 5.567, 0.0], [2e-05, 0.422398, 47.668914]], "positions": [[1.222876, 1.980419, 47.433995], [1.222856, 1.711579, 7.615073], [1.222856, 1.865137, 15.465064], [4.006356, 1.379037, 8.08491], [4.006356, 1.532595, 15.934901], [1.560664, 4.763919, 47.433995], [1.560644, 4.495079, 7.615073], [1.560644, 4.648637, 15.465064], [4.344144, 4.162537, 8.08491], [4.344144, 4.316095, 15.934901], [0.333554, 0.038389, 1.962498], [0.333554, 0.191947, 9.812489], [0.333554, 0.345505, 17.66248], [2.449946, 2.821889, 1.962498], [2.449946, 2.975447, 9.812489], [2.449946, 3.129005, 17.66248], [1.560644, 1.302258, 4.159914], [1.560644, 1.455816, 12.009905], [1.560644, 1.609374, 19.859896], [4.344144, 1.6348, 3.690077], [4.344144, 1.788358, 11.540068], [4.344144, 1.941916, 19.390059], [1.222856, 4.085758, 4.159914], [1.222856, 4.239316, 12.009905], [1.222856, 4.392874, 19.859896], [4.006356, 4.4183, 3.690077], [4.006356, 4.571858, 11.540068], [4.006356, 4.725416, 19.390059], [5.233446, 0.115168, 5.887494], [5.233446, 0.268726, 13.737485], [3.117054, 2.898668, 5.887494], [3.117054, 3.052226, 13.737485], [3.117054, 3.205784, 21.587476], [0.0, 0.0, -0.0], [5.567, 0.153558, 7.849991], [5.567, 0.307116, 15.699982], [2.7835, 2.937058, 7.849991], [2.7835, 3.090616, 15.699982], [5.567, 0.076779, 3.924996], [5.567, 0.230337, 11.774987], [5.567, 0.383895, 19.624978], [2.7835, 2.860279, 3.924996], [2.7835, 3.013837, 11.774987], [2.7835, 3.167395, 19.624978], [2.777493, 0.038389, 1.962498], [2.777493, 0.191947, 9.812489], [2.777493, 0.345505, 17.66248], [0.006007, 2.821889, 1.962498], [0.006007, 2.975447, 9.812489], [0.006007, 3.129005, 17.66248], [2.789507, 0.115168, 5.887494], [2.789507, 0.268726, 13.737485], [5.560993, 2.898668, 5.887494], [5.560993, 3.052226, 13.737485], [5.560993, 3.205784, 21.587476], [1.391272, 1.813751, 23.593729], [1.391278, 1.813786, 31.618787], [1.391284, 1.813821, 39.643845], [4.175546, 1.813564, 23.593761], [4.175552, 1.813599, 31.618819], [4.175558, 1.813634, 39.643877], [4.175544, 1.391271, 2.1e-05], [1.391458, 4.598022, 23.593718], [1.391464, 4.598057, 31.618776], [1.39147, 4.598092, 39.643834], [4.175732, 4.597835, 23.593751], [4.175738, 4.59787, 31.618809], [4.175744, 4.597905, 39.643867], [4.17573, 4.175542, 1.1e-05], [3.1e-05, 0.422299, 25.60103], [3.7e-05, 0.422334, 33.626088], [4.3e-05, 0.422369, 41.651146], [2.783496, 3.205797, 25.59716], [2.783502, 3.205832, 33.622218], [2.783508, 3.205867, 41.647276], [1.391552, 1.813929, 27.606284], [1.391558, 1.813964, 35.631342], [1.391564, 1.813999, 43.6564], [4.175387, 1.813858, 27.606254], [4.175393, 1.813893, 35.631312], [4.175399, 1.813928, 43.65637], [1.391623, 4.597764, 27.606284], [1.391629, 4.597799, 35.631342], [1.391635, 4.597834, 43.6564], [4.175457, 4.597692, 27.606254], [4.175463, 4.597727, 35.631312], [4.175469, 4.597762, 43.65637], [5.566973, 0.422288, 21.586449], [5.566979, 0.422323, 29.611507], [5.566985, 0.422358, 37.636565], [5.566991, 0.422393, 45.661623], [2.783514, 3.205825, 29.615378], [2.78352, 3.20586, 37.640436], [2.783526, 3.205895, 45.665494], [5.567002, 0.422293, 23.59374], [5.567008, 0.422328, 31.618798], [5.567014, 0.422363, 39.643856], [2.783502, 3.205793, 23.59374], [2.783508, 3.205828, 31.618798], [2.783514, 3.205863, 39.643856], [2.7835, 2.7835, 0.0], [5.567005, 0.422311, 27.606269], [5.567011, 0.422346, 35.631327], [5.567017, 0.422381, 43.656385], [2.783505, 3.205811, 27.606269], [2.783511, 3.205846, 35.631327], [2.783517, 3.205881, 43.656385], [2.78351, 0.422301, 25.602788], [2.783516, 0.422336, 33.627846], [2.783522, 0.422371, 41.652904], [1.5e-05, 3.205812, 25.602785], [2.1e-05, 3.205847, 33.627843], [2.7e-05, 3.205882, 41.652901], [2.783494, 0.422285, 21.584692], [2.7835, 0.42232, 29.60975], [2.783506, 0.422355, 37.634808], [2.783512, 0.42239, 45.659866], [5.566995, 3.205809, 29.609753], [5.567001, 3.205844, 37.634811], [5.567007, 3.205879, 45.659869]]}, "structure_after_relaxing_A": {"symbols": ["O", "O", "O", "O", "O", "O", "O", "O", "O", "O", "O", "O", "O", "O", "O", "O", "O", "O", "O", "O", "O", "O", "O", "O", "O", "O", "O", "O", "O", "O", "O", "O", "O", "Nb", "Nb", "Nb", "Nb", "Nb", "Nb", "Nb", "Nb", "Nb", "Nb", "Nb", "Ag", "Ag", "Ag", "Ag", "Ag", "Ag", "Ag", "Ag", "Ag", "Ag", "Ag", "O", "O", "O", "O", "O", "O", "O", "O", "O", "O", "O", "O", "O", "O", "O", "O", "O", "O", "O", "O", "O", "O", "O", "O", "O", "O", "O", "O", "O", "O", "O", "O", "O", "O", "O", "O", "O", "O", "O", "Ta", "Ta", "Ta", "Ta", "Ta", "Ta", "Ta", "Ta", "Ta", "Ta", "Nb", "Nb", "Nb", "K", "K", "K", "K", "K", "K", "K", "K", "K", "K", "K", "K", "K"], "cell": [[5.567, 0.0, 0.0], [0.0, 5.567, 0.0], [2e-05, 0.422398, 47.668914]], "positions": [[1.348266, 1.852923, 47.559428], [1.222856, 1.711579, 7.615073], [1.163732, 1.920836, 15.496592], [4.006356, 1.379037, 8.08491], [3.935013, 1.461295, 15.927902], [1.426665, 4.633076, 47.563956], [1.560644, 4.495079, 7.615073], [1.62145, 4.704699, 15.465508], [4.344144, 4.162537, 8.08491], [4.424343, 4.236601, 15.898927], [0.221444, -0.009629, 1.978741], [0.333554, 0.191947, 9.812489], [0.252055, 0.358075, 17.65529], [2.560744, 2.76103, 1.976783], [2.449946, 2.975447, 9.812489], [2.534009, 3.2352, 17.642984], [1.633333, 1.240326, 4.135226], [1.560644, 1.455816, 12.009905], [1.588438, 1.598827, 19.669581], [4.440956, 1.736137, 3.730414], [4.344144, 1.788358, 11.540068], [4.372935, 1.989442, 19.502276], [1.150751, 4.024611, 4.129632], [1.222856, 4.239316, 12.009905], [1.178077, 4.359172, 19.830326], [3.910728, 4.517934, 3.725652], [4.006356, 4.571858, 11.540068], [3.963856, 4.789336, 19.498326], [5.247872, 0.097677, 5.888943], [5.233446, 0.268726, 13.737485], [3.100177, 2.884853, 5.887862], [3.117054, 3.052226, 13.737485], [2.916151, 3.155084, 21.605304], [0.024301, 0.074909, 0.0032], [5.567, 0.153558, 7.849991], [5.594563, 0.121662, 15.692224], [2.7835, 2.937058, 7.849991], [2.76279, 2.912173, 15.696753], [5.597438, 0.27562, 3.933921], [5.567, 0.230337, 11.774987], [5.555833, 0.232279, 19.622807], [2.753912, 3.057709, 3.929959], [2.7835, 3.013837, 11.774987], [2.793086, 3.026053, 19.610581], [2.805409, 0.152165, 1.942434], [2.777493, 0.191947, 9.812489], [2.765361, 0.256023, 17.655548], [-0.017748, 2.944996, 1.945995], [0.006007, 2.975447, 9.812489], [0.014937, 3.021697, 17.668191], [2.810914, 0.159134, 5.919721], [2.789507, 0.268726, 13.737485], [5.539131, 2.944177, 5.918862], [5.560993, 3.052226, 13.737485], [5.580725, 3.097041, 21.633821], [1.39377, 1.793939, 23.582674], [1.391278, 1.813786, 31.618787], [1.391138, 1.817442, 39.639889], [4.169579, 1.786993, 23.669218], [4.175552, 1.813599, 31.618819], [4.175339, 1.817153, 39.646712], [4.107854, 1.318063, 0.079253], [1.382311, 4.56807, 23.546753], [1.391464, 4.598057, 31.618776], [1.391568, 4.600926, 39.639721], [4.1685, 4.587012, 23.629669], [4.175738, 4.59787, 31.618809], [4.174938, 4.601169, 39.646494], [4.234808, 4.105843, 0.084401], [0.031516, 0.399297, 25.605115], [3.7e-05, 0.422334, 33.626088], [0.009696, 0.426287, 41.64913], [2.763663, 3.203941, 25.600576], [2.783502, 3.205832, 33.622218], [2.771236, 3.211026, 41.647698], [1.399755, 1.80453, 27.613716], [1.391558, 1.813964, 35.631342], [1.387092, 1.819191, 43.675054], [4.186575, 1.809648, 27.596302], [4.175393, 1.813893, 35.631312], [4.165206, 1.814212, 43.633633], [1.403066, 4.594148, 27.621679], [1.391629, 4.597799, 35.631342], [1.380981, 4.595576, 43.675217], [4.184433, 4.58785, 27.603626], [4.175463, 4.597727, 35.631312], [4.168295, 4.604063, 43.634555], [5.487703, 0.484861, 21.605613], [5.565954, 0.419426, 29.612629], [5.566985, 0.422358, 37.636565], [5.509051, 0.427059, 45.65445], [2.789601, 3.199127, 29.616467], [2.78352, 3.20586, 37.640436], [2.839909, 3.209404, 45.669452], [5.561153, 0.38574, 23.600517], [5.567008, 0.422328, 31.618798], [5.569671, 0.425878, 39.645458], [2.792491, 3.163858, 23.595865], [2.783508, 3.205828, 31.618798], [2.784703, 3.209517, 39.642274], [2.779834, 2.854296, -0.000503], [5.556582, 0.402841, 27.609892], [5.567011, 0.422346, 35.631327], [5.580425, 0.449574, 43.658862], [2.76954, 3.187338, 27.607401], [2.783511, 3.205846, 35.631327], [2.803923, 3.233212, 43.652827], [2.781691, 0.400266, 25.612272], [2.783516, 0.422336, 33.627846], [2.786445, 0.43257, 41.651741], [-0.000176, 3.1849, 25.60481], [2.1e-05, 3.205847, 33.627843], [0.00475, 3.21553, 41.652246], [2.773263, 0.337931, 21.637845], [2.782845, 0.415509, 29.611427], [2.783506, 0.422355, 37.634808], [2.789691, 0.451086, 45.654873], [5.564786, 3.198868, 29.610938], [5.567001, 3.205844, 37.634811], [5.571785, 3.237583, 45.654418]]}}, "run_times": ["r²SCAN relaxation of a strained layer in the DFT code, 4 runs (20 atoms): 28 to 51 s each on 16 vCPUs (AMD EPYC, Intel Xeon).", "r²SCAN bands and permittivity of a strained layer in the DFT code, 2 runs (20 atoms): 63 to 68 s each on 16 vCPUs (AMD EPYC, Intel Xeon).", "r²SCAN, HSE06, dielectric-dependent hybrid and spin–orbit levels of a strained layer in the DFT code, 2 runs (20 atoms): 61 to 157 s each on 16 vCPUs (AMD EPYC, Intel Xeon).", "r²SCAN relaxation of the superlattice (120 atoms): 906 s on 16 vCPUs (Intel Xeon)."]}